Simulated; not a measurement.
{"formula": "V3FeRu2", "space_group": "Cmmm", "property": "magnetic ground state among collinear orders", "method": {"name": "r²SCAN", "program": "dft", "known_error": "On metals of V to Ni other than oxides and halides in our tests, it told rightly whether a magnet has a net moment or is an antiferromagnet in 82 of 96, made strong magnets' net moments 14% too large on average, and gave moments to 13 of 22 that have no magnetic order. Its competing phases and elements may have used any of our builds. Put on one zero, their energies agreed within 0.13 meV per atom in nine of ten, but about one magnetic run in fifty ended in another state."}, "notes": ["The moments are spins alone, and a site's is that within a sphere whose radius is about 0.4 of its atom's shortest bond.", "A label such as V2 counts that element's sites, in the structure's order.", "r²SCAN puts the magnetic metals Cr, Fe and Co too low in energy beside many of their compounds, so one that has been made can seem unstable, most of all where that element is among its competing phases.", "Plain r²SCAN's moments in the antiferromagnetic metals that we tested were about right where the measured ones are large, but 1 to 2 μB too high where those are about 2 μB or less. Plain r²SCAN also gives moments, small or large, to many metals that have no magnetic order."], "caution": "Some of these results are doubtful; see the notes after them.", "structure": {"cell": {"a": 4.182, "b": 12.6, "c": 5.921}, "sites": [["V", "4k", 0, 0, 0.246], ["V", "8n", 0, 0.3302, 0.2407], ["Fe", "4i", 0, 0.1632, 0], ["Ru", "2b", 0.5, 0, 0], ["Ru", "2c", 0.5, 0, 0.5], ["Ru", "4j", 0, 0.1663, 0.5]], "relaxed_in": "r²SCAN", "starting_structure": "a calculated one from the Alexandria database"}, "values": {"magnetic_order": "antiferromagnetic", "kind_of_order_is_decided_in_this_method": false, "net_moment_μB_per_formula_unit": 0.0, "site_moments_μB": {"V2": [0.21, -0.21], "Fe": [2.32, -2.32], "Ru3": [0.06, -0.06]}, "list_of_orders": [{"order": "spins opposed in all of the Fe–Fe pairs at 2.96 Å, none at 4.19 Å, all at 4.21 Å, all at 5.92 Å and all at 5.94 Å", "energy_meV_per_magnetic_atom": -1.8}, {"order": "parallel spins on Fe with V2 opposed", "energy_meV_per_magnetic_atom": 0}, {"order": "the ground state's order (spins opposed in all of the Fe–Fe pairs at 2.96 Å, none at 4.19 Å, all at 4.21 Å, none at 5.92 Å and all at 5.94 Å)", "energy_meV_per_magnetic_atom": 1.5}, {"order": "spins opposed in none of the Fe–Fe pairs at 2.96 Å, none at 4.19 Å, none at 4.21 Å, all at 5.92 Å and none at 5.94 Å", "energy_meV_per_magnetic_atom": 4.4}]}, "ground_state": {"method": "r²SCAN", "program": "dft", "energy_above_hull_meV_per_atom": 68}, "notes_on_the_results": {"notes": ["By their coarse meshes of k-points, the list's energies can be several meV off.", "The magnetic order is undecided, since the lowest states are too close to rank with confidence. One of them has a net moment of 1.6 μB per formula unit, and the values are for another. Spins are opposed in all of the Fe–Fe pairs at 3.03 Å and in all at 4.11 Å. The spins form alternating (010) layers, 2.2 to 4.1 Å apart.", "This is the lowest state found from 20 collinear starts. The list's distances and energies, per Fe, are from rougher runs with fewer k-points, on the structure relaxed from parallel spins. With the two compared states relaxed and with the full k-points, this state lies 1.8 meV per Fe below the state whose large Fe spins are parallel. The order that is lowest in the list has no final run to set against this one, so the pattern of the opposed spins is in doubt. The list leaves out further states, from +5.7 up."]}}